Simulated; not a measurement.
{"formula": "HfGe2O6", "space_group": "C2/c", "property": "Seebeck coefficient against doping and temperature", "of": {"carriers": "holes"}, "method": {"name": "Boltzmann equation at a constant relaxation time, on r²SCAN's bands with spin–orbit coupling", "program": "The DFT code and BoltzTraP2 26.3.1"}, "notes": ["BoltzTraP2 interpolated the bands from 166 k-points that symmetry leaves distinct, and misses further points near the edges by about 1 meV.", "Each mass is that of one parabolic band with as many holes and the same conductivity or Seebeck coefficient.", "While one sign of carrier conducts, the coefficient depends on how the relaxation time changes with energy, and not on its length. The second set of values has scattering in proportion to the density of states, which in doped crystals missed measurements by more, nearly always falling short, and sometimes had the wrong sign.", "Doping only moves the Fermi level in the static crystal's bands, which is crude at 10²¹ per cm³. Phonon drag and polarons are left out, and whether the crystal can be so doped or so heated isn't calculated.", "The remaining notes are on the crystal's structure and ground state.", "The gap in r²SCAN is typically 20 to 30% too narrow, by our tests."], "caution": "Some of these results are doubtful; see the notes after them.", "values": {"net_doping_per_cm3": [1e+18, 1e+19, 1e+20, 1e+21], "seebeck_coefficient_microvolt_per_K": {"300 K": [691, 492, 296, 114], "600 K": [773, 575, 377, 186], "900 K": [824, 626, 428, 234]}, "seebeck_coefficient_with_scattering_by_density_of_states_microvolt_per_K": {"300 K": [639, 441, 247, 66], "600 K": [719, 521, 323, 129], "900 K": [771, 573, 375, 179]}, "seebeck_coefficient_by_axis_microvolt_per_K": {"best conducting": {"300 K": [692, 494, 298, 118], "600 K": [772, 574, 376, 183], "900 K": [814, 615, 417, 220]}, "second": {"300 K": [686, 488, 291, 99], "600 K": [759, 561, 363, 170], "900 K": [816, 617, 419, 226]}, "third": {"300 K": [710, 512, 322, 207], "600 K": [892, 694, 497, 309], "900 K": [946, 748, 549, 352]}}, "conductivity_over_relaxation_time_1e18_per_ohm_m_s": {"300 K": [0.0079, 0.079, 0.77, 6.5], "600 K": [0.005, 0.05, 0.5, 4.4], "900 K": [0.0034, 0.034, 0.34, 3.1]}, "conductivity_over_relaxation_time_by_axis_1e18_per_ohm_m_s": {"best conducting": {"300 K": [0.015, 0.14, 1.4, 12], "600 K": [0.0094, 0.094, 0.93, 8.2], "900 K": [0.0062, 0.062, 0.61, 5.6]}, "second": {"300 K": [0.0085, 0.085, 0.84, 6.8], "600 K": [0.005, 0.05, 0.49, 4.2], "900 K": [0.0032, 0.032, 0.31, 2.8]}, "third": {"300 K": [0.00055, 0.0054, 0.053, 0.47], "600 K": [0.00066, 0.0066, 0.066, 0.7], "900 K": [0.00079, 0.0079, 0.079, 0.81]}}, "fermi_level_below_the_valence_band_top_eV": {"300 K": [-0.15, -0.09, -0.03, 0.06], "600 K": [-0.36, -0.24, -0.12, 0.01], "900 K": [-0.6, -0.42, -0.24, -0.06]}, "conductivity_mass_in_electron_masses": {"300 K": [3.6, 3.6, 3.7, 4.3], "600 K": [5.6, 5.6, 5.7, 6.5], "900 K": [8.3, 8.3, 8.4, 9.2]}, "seebeck_mass_in_electron_masses": {"300 K": [4.6, 4.6, 4.6, 4.2], "600 K": [4.4, 4.4, 4.3, 4.2], "900 K": [4.3, 4.3, 4.3, 4.3]}, "highest_power_factor_over_relaxation_time_1e10_W_per_m_K2_s": {"300 K": 9.7, "600 K": 15, "900 K": 17}, "doping_at_that_power_factor_per_cm3": {"300 K": 5e+20, "600 K": 1e+21, "900 K": 1e+21}, "seebeck_coefficient_at_that_power_factor_microvolt_per_K": {"300 K": 170, "600 K": 186, "900 K": 234}, "gap_of_these_bands_eV": 4.75}, "structure": {"cell": {"a": 10.187, "b": 9.296, "c": 5.649, "beta": 109.46}, "sites": [["Hf", "4e", 0, 0.107, 0.25], ["Ge", "8f", 0.2012, 0.417, 0.2505], ["O", "8f", 0.1147, 0.0627, 0.6298], ["O", "8f", 0.134, 0.4913, 0.953], ["O", "8f", 0.1456, 0.2405, 0.2303]], "relaxed_in": "r²SCAN", "starting_structure": "a calculated one from the Alexandria database"}, "ground_state": {"method": "r²SCAN", "program": "dft", "energy_above_hull_meV_per_atom": 63, "magnetic_order": "none"}, "notes_on_the_results": {"notes": ["The bands have a gap of 4.75 eV, against a gap of 4.75 eV without spin–orbit coupling.", "Within 0.3 eV of their top, the valence bands have maxima at the zone-boundary point k = (1, 0, 0) (one valley) and at the zone-boundary point k = (1, 0, 0) (one valley, 0.09 eV lower). Here k is in the reciprocal axes of the conventional cell. Valleys with a barrier of under 15 meV between them count as one.", "The values without an axis are for grains of all orientations side by side. In so low a symmetry the axes are the conductivity's principal ones, which are found anew at each doping and temperature. It can conduct under 5% as well along the third as it does at best, so the coefficient there is of little use.", "The highest power factor is sought among the dopings of 10¹⁷ to 10²¹ per cm³ that give the coefficient the carriers' own sign, and leave the Fermi level within 0.5 eV of the gap. At 600 and 900 K it is still rising at one of those limits."], "on_the_method": {"known_error": "In our only tests with gaps over 1 eV in r²SCAN, on three oxides and TiCoSb, whose gaps reach 2.2 eV, it fell short of all 14 measured coefficients, typically by a third."}}, "run_times": {"this_property": ["r²SCAN+SOC single point with band energies, 2 runs (18 atoms, 36 k-points): 19 s (bands at 51 k-points) and 22 s (bands at 40 k-points) on 16 vCPUs (AMD EPYC).", "r²SCAN+SOC single point with band energies (18 atoms, 36 k-points, bands at 107 k-points): 4 s on one H100 GPU.", "BoltzTraP2, band interpolation and Boltzmann transport (18 atoms, 16 bands, 166 irreducible k-points): 5 s on 4 vCPUs (AMD EPYC).", "BoltzTraP2, band interpolation and search for valleys (18 atoms, 16 bands, 166 irreducible k-points): 2 s on 4 vCPUs (Intel Xeon).", "Together these used 11 vCPU-minutes and 4 s of an H100."]}}